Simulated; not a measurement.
{"formula": "Cu2SiSe3", "space_group": "Cc", "property": "surface energy and band edges", "of": {"face": "(0 1 0)", "termination": "CuSiSe2, with CuSe at 1.87 Å beneath it as cut"}, "method": {"name": "r²SCAN on a slab, with HSE06 for the band edges that are marked so", "program": "dft", "known_error": "In our tests on ten faces, ionisation energies were on average 0.4 eV off in HSE06 and 0.8 in r²SCAN, and up to 1.1 and 1.7 too low (MgO), and seven faces' affinities 0.3 and 0.4 eV off on average, and up to 0.9 and 1.2; the surface energy is untested."}, "notes": ["The band edges are the crystal's own, and leave out the face's states in the gap.", "The cut breaks 4.7 Cu–Se (2.39 Å) and 4.7 Si–Se (2.38 Å) bonds per nm², for the two new faces together.", "The slab is bare and stoichiometric. A learned potential (PET-OMat) chose its cut and starting positions, from which r²SCAN relaxed it, with its middle held. A reconstruction may have been missed.", "The remaining notes are on the crystal's structure and ground state.", "r²SCAN puts Cu's and Ag's filled d levels too high, so such a compound's gap is typically 0.6 to 1.1 eV too narrow, and can close."], "structure": {"cell": {"a": 6.676, "b": 11.729, "c": 6.681, "beta": 108.48}, "sites": [["Cu", "4a", 0, 0.0869, 0], ["Cu", "4a", 0.0093, 0.2549, 0.5022], ["Si", "4a", 0.0264, 0.4152, 0.0232], ["Se", "4a", 0.383, 0.4153, 0.1219], ["Se", "4a", 0.3877, 0.0786, 0.1438], ["Se", "4a", 0.388, 0.2417, 0.6259]], "relaxed_in": "r²SCAN", "starting_structure": "a calculated one from the Materials Project", "slab": {"atoms": 36, "thickness_A": 17.6, "surface_cell": {"a": 6.68, "b": 6.68, "gamma": 108.5}}}, "values": {"surface_energy_J_per_m2": 0.39, "ionisation_energy_eV": 5.01, "electron_affinity_eV": 4.33, "ionisation_energy_hse06_eV": 5.54, "electron_affinity_hse06_eV": 4.14, "gap_at_face_eV": 0.47, "empty_surface_states_below_conduction_bottom_eV": 0.22, "tensile_surface_stress_averaged_over_directions_N_per_m": 1.1, "outer_atoms_move_out_from_slab_middle_A": {"Cu": -0.56, "Se": {"least": 0.15, "greatest": 0.29}, "Si": -0.66}}, "ground_state": {"method": "r²SCAN", "program": "dft", "energy_above_hull_meV_per_atom": 19, "magnetic_order": "none"}, "run_times": {"this_property": ["The learned potential PET-OMat, first guess at the structure, which DFT may not use (12 atoms): 9 s on 4 vCPUs (Intel Xeon).", "The learned potential PET-OMat, screening and relaxations of candidate slabs, 3 runs (at most 128 atoms): from 48 s (1 face) to 4.2 min (15 faces) on 16 vCPUs, summing to 6.1 min.", "r²SCAN single point, 14 runs: from 45 s (48 atoms, 6 k-points, cell with vacuum) to 30 min (72 atoms, 25 k-points, cell with vacuum) on 16 vCPUs, summing to 91 min.", "r²SCAN single point, 4 runs: from 43 s (12 atoms, 150 k-points) to 1.7 min (12 atoms, 162 k-points) on 4 vCPUs (AMD EPYC), summing to 5.2 min.", "r²SCAN single point, 4 runs (cell with vacuum): from 14 min (72 atoms, 45 k-points) to 27 min (108 atoms, 25 k-points) on 32 vCPUs (AMD EPYC), summing to 81 min.", "r²SCAN relaxation in a fixed cell, 7 runs (cell with vacuum): from 1.8 min (24 atoms, 16 k-points, 5 steps) to 52 min (72 atoms, 24 k-points, 4 steps) on 16 vCPUs, summing to 2.3 h.", "r²SCAN relaxation in a fixed cell (108 atoms, 16 k-points, cell with vacuum, 5 steps): 2.1 h on 32 vCPUs (Intel Xeon).", "r²SCAN single point with band energies (108 atoms, 25 k-points, bands at 14 k-points, cell with vacuum): 56 min on 32 vCPUs (Intel Xeon).", "r²SCAN single point with band energies, 2 runs (12 atoms, bands at 1 k-point): 32 s (4×4×4 k-mesh) and 34 s (80 k-points) on 4 vCPUs (AMD EPYC).", "r²SCAN single point with band energies (36 atoms, 25 k-points, bands at 20 k-points, cell with vacuum): 2.7 min on 16 vCPUs (AMD EPYC).", "HSE06 single point with band energies (12 atoms, 4×4×4 k-mesh, bands at 1 k-point): 1.7 min on 16 vCPUs (AMD EPYC).", "HSE06 single point (72 atoms, 4 k-points, cell with vacuum): 88 min on 32 vCPUs (AMD EPYC).", "HSE06 single point, 2 runs (cell with vacuum): 6.4 min (24 atoms, 9 k-points) and 3.5 h (48 atoms, 6 k-points) on 16 vCPUs (Intel Xeon).", "Together these used 309 vCPU-hours.", "These runs were for 4 cuts of its faces together."]}}